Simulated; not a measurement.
{"formula": "TlPbCo2Br8", "space_group": "R-3", "property": "magnetic ordering temperature, exchange couplings and magnons", "method": {"name": "r²SCAN linear response, with a classical Monte Carlo", "program": "The DFT code and UppASD 6.0.2"}, "notes": ["These values belong to the calculated collinear order, which may well not be the real one, and another order would have others.", "The spins are turned slightly, with all the electrons free to relax, and the energy is mapped on E = −Σ J e·e over pairs of unit vectors, so a positive J favours parallel spins.", "The response leaves out the U with which the crystal was relaxed.", "The Curie–Weiss temperature is much rougher than an ordering temperature, and can have the wrong sign where couplings compete.", "A coupling's neighbours are the number of such pairs that an atom of its first site has, on average.", "An element's sites are numbered as they come in the structure.", "The values leave out spin–orbit coupling.", "The remaining notes are on the crystal's structure and ground state.", "r²SCAN+U+rVV10 can choose the wrong magnetic order, or give one to a crystal that really has none."], "caution": "Some of these results are doubtful; see the notes after them.", "values": {"curie_temperature_K": 34, "mean_field_temperature_K": 47, "curie_weiss_temperature_K": 47, "model_keeps_the_order": true, "magnon_bandwidth_meV": 13, "spin_wave_stiffness_meV_Å2": 37, "exchange_stiffness_pJ_per_m": 0.28, "mean_spins_with_what_they_induce_μB": {"Co": 3.5}, "chief_couplings": [{"pair": "Co–Co", "distance_Å": 5.97, "neighbours": 3, "J_meV": 1.83}, {"pair": "Co–Co", "distance_Å": 6.24, "neighbours": 3, "J_meV": 1.81}, {"pair": "Co–Co", "distance_Å": 6.74, "neighbours": 6, "J_meV": 0.27}, {"pair": "Co–Co", "distance_Å": 9.18, "neighbours": 3, "J_meV": 0.57}, {"pair": "Co–Co", "distance_Å": 10.18, "neighbours": 6, "J_meV": -0.11}, {"pair": "Co–Co", "distance_Å": 11.25, "neighbours": 3, "J_meV": 0.12}, {"pair": "Co–Co", "distance_Å": 11.25, "neighbours": 3, "J_meV": -0.03}, {"pair": "Co–Co", "distance_Å": 11.39, "neighbours": 3, "J_meV": -0.42}, {"pair": "Co–Co", "distance_Å": 11.39, "neighbours": 3, "J_meV": -0.07}]}, "structure": {"cell": {"a": 6.737, "c": 28.231}, "sites": [["Tl", "3a", 0, 0, 0], ["Pb", "3b", 0, 0, 0.5], ["Co", "6c", 0, 0, 0.253], ["Br", "6c", 0, 0, 0.3361], ["Br", "18f", 0.0208, 0.3664, 0.5597]], "relaxed_in": "r²SCAN+U+rVV10 (U = 2.3 eV on Co)", "starting_structure": "a calculated one from the Alexandria database"}, "ground_state": {"method": "r²SCAN+U+rVV10", "program": "dft", "energy_above_hull_meV_per_atom": 120, "magnetic_order": "ferromagnetic", "kind_of_order_is_decided_in_this_method": false}, "notes_on_the_results": {"notes": ["An oxide or a halide without a gap is often a false metal, whose couplings can be far from the real crystal's.", "In this calculation it is a metal. The moments on Br1 (0.26 μB) and Br2 (0.18 μB) count as induced, and not as spins. Induced moments are by Hirshfeld's partitioning.", "All of one atom's couplings add up to: Co +12.2 meV. The model fades them out between 12 and 24 Å, and each sum is of the faded ones, though the chief couplings are given whole.", "In the model this order is stable against every small turn, so no spiral, canting or other order lies lower.", "The magnons are from linear spin-wave theory without anisotropy. Their stiffness is the geometric mean of three principal values that run from 31 to 50 meV Å². The higher magnons would be broadened by the electrons' spin flips.", "The response is on a k-mesh of 256 points, with a smearing of 0.1 eV.", "A metal's distant couplings converge slowly. In our test on 142 metals of up to 16 atoms, by the force theorem, a k-mesh 1.5 times as fine, with the couplings faded out by 36 Å, changed the mean-field temperature by a median 1%. It changed those stiffnesses and magnon speeds that we would give as values by a median 3%, and one in ten by over 14%, and it reversed the order's stability against small turns in 9 of the metals.", "The remaining notes are on the crystal's structure and ground state.", "The magnetic order is undecided, since the lowest states are too close to rank with confidence.", "The ground state's Fermi level lies about 0.2 eV below a gap of about 2.5 eV, with 1 hole between them for every 12 atoms.", "The crystal comes out as a metal with its U, which suits insulators: a U favours moments, and an order of charges or orbitals that would open a gap can be missed."]}, "run_times": {"this_property": ["r²SCAN single point (12 atoms, 49 k-points, spin-polarised, light settings): 29 s on 4 vCPUs (Intel Xeon).", "r²SCAN single point with exchange couplings (12 atoms, 256 k-points, spin-polarised): 6.1 min on 8 vCPUs (Intel Xeon).", "UppASD, classical Heisenberg Monte Carlo temperature scan with the model's ground state and spin waves (2 spins and 311 couplings per cell, supercells of some thousands of spins): 2.6 min on 2 vCPUs (AMD EPYC).", "Together these used 56 vCPU-minutes."]}}